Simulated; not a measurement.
{"formula": "NaBaCuF6", "space_group": "P312", "property": "relaxed structure and formation energy", "method": {"name": "r²SCAN", "program": "dft", "known_error": "On oxides and halides in our tests, it missed measured formation enthalpies by 0.07 eV per atom and volumes by 1% on average. Its competing phases and elements may have used any of our builds. Put on one zero, their energies agreed within 0.13 meV per atom in nine of ten, but about one magnetic run in fifty ended in another state."}, "notes": ["A learned potential took the relaxation's first steps, and DFT finished it. No distortion of lower symmetry was looked for, except any that an order of spins or orbitals brings, so the crystal may be unstable against one.", "The hull is built from a list of measured and predicted phases of these elements, in the same method. Most of those were relaxed by a learned potential and then loosely by DFT, which in a few left the potential's cell as it was.", "In our tests the cohesive energies of 22 transition metals missed by 0.4 eV per atom on average, and a compound carries its elements' errors in proportion.", "The formation energy is relative to bcc Na, bcc Ba, fcc Cu and F₂ molecules.", "Our list of phases has no other structure of this formula, so none was compared.", "Its gap is called direct or indirect in the zone of the magnetic cell, which is twice as large as the crystal's primitive cell and folds its bands.", "r²SCAN can choose the wrong magnetic order, or give one to a crystal that really has none."], "caution": "Some of these results are doubtful; see the notes after them.", "values": {"formation_energy_eV_per_atom": -2.843, "energy_above_hull_meV_per_atom": 36, "cohesive_energy_eV_per_atom": 4.21, "band_gap_eV": 2.26, "gap_is_direct": true, "least_direct_gap_eV": 2.26, "density_g_per_cm3": 3.93, "volume_Å3_per_atom": 15.85, "magnetic_order": "antiferromagnetic", "kind_of_order_is_decided_in_this_method": true, "net_moment_μB_per_formula_unit": 0.0, "dimensions_of_bonding": 3, "is_polar": false, "nearest_neighbours_Å": {"Cu–F": 1.89, "Na–F": 2.24, "Ba–F": 2.61}, "neighbours": {"Na": "6 F at 2.24 Å [NaF₆ octahedron, angles 71 to 98°]", "Ba": "6 F at 2.61 Å [BaF₆ octahedron, angles 86 to 101°]", "Cu": "6 F at 1.89 Å [CuF₆ octahedron]", "F": "1 Cu at 1.89 Å, 1 Na at 2.24 Å and 1 Ba at 2.61 Å"}, "shortest_distances_of_other_pairs_Å": {"Na–Cu": 3.19}, "lowest_mixture_of_other_formulas": [{"formula": "Ba3Cu2F12", "space_group": "Pnnm", "share_of_atoms": 0.63, "formation_energy_eV_per_atom": -3.083, "structure_is_by_analogy": true}, {"formula": "Na3CuF6", "space_group": "P2_1/c", "share_of_atoms": 0.37, "formation_energy_eV_per_atom": -2.532, "structure_is_from": "the Materials Project"}], "energy_above_that_mixture_meV_per_atom": 36}, "structure": {"cell": {"a": 5.527, "c": 5.393}, "sites": [["Na", "1a", 0, 0, 0], ["Ba", "1d", "1/3", "2/3", 0.5], ["Cu", "1e", "2/3", "1/3", 0], ["F", "6l", 0.3808, 0.0597, 0.7973]], "relaxed_in": "r²SCAN", "before_relaxation": {"source": "a calculated one from the Alexandria database", "space_group": "P312", "cell": {"a": 5.627, "c": 5.441}, "sites": [["Na", "1a", 0, 0, 0], ["Ba", "1d", "1/3", "2/3", 0.5], ["Cu", "1e", "2/3", "1/3", 0], ["F", "6l", 0.3797, 0.0586, 0.7948]]}}, "notes_on_the_results": {"notes": ["The lowest orders that were compared lie within 1 meV per magnetic atom of each other, so in this method the crystal would order only below about 10 K, if at all, unless other pairs of spins couple more strongly.", "Through its 6 F, Na shares edges with 3 Cu, and corners with 6 Ba. Through its 6 F, Ba shares corners with 6 Na and 6 Cu. Through its 6 F, Cu shares edges with 3 Na, and corners with 6 Ba.", "Without a U, the gap in r²SCAN of a compound with moments on an open d shell can be several times too narrow."]}, "run_times": {"relaxation_and_ground_state": ["The learned potential PET-MAD, first guess at the structure, which DFT may not use (9 atoms): 13 s on 4 vCPUs (AMD EPYC).", "r²SCAN single point, 8 runs: from 8 s (9 atoms, 4×4×4 k-mesh, light settings) to 46 s (9 atoms, 392 k-points, spin-polarised) on 4 vCPUs (Intel Xeon), summing to 3.7 min.", "r²SCAN single point (18 atoms, 196 k-points, spin-polarised): 19 s on 16 vCPUs (Intel Xeon).", "r²SCAN relaxation (9 atoms, 80 k-points, spin-polarised, 5 steps): 33 s on 4 vCPUs (Intel Xeon).", "r²SCAN single point with band energies, 3 runs (18 atoms, 196 k-points, spin-polarised): from 26 s (bands at 25 k-points) to 32 s (bands at 37 k-points) on 16 vCPUs (Intel Xeon), summing to 85 s.", "Together these used 46 vCPU-minutes."]}}